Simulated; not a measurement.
{"formula": "LaInOSe2", "space_group": "Aem2", "property": "second-order optical susceptibility", "method": {"name": "r²SCAN perturbation theory to third order, for the electrons at low frequency with the ions held", "program": "The DFT code, with our own scripts for the figures over directions", "known_error": "In our tests on CdTe, ZnGeP₂, GaAs and ZnO, whose gaps in r²SCAN are under 1.5 eV, the largest entries were 1.2, 1.2, 1.35 and 3.2 times those measured with infrared light (ZnO's by Zu et al., arXiv:2304.14532), and a smaller entry was far rougher."}, "notes": ["The response has local fields but no excitons, and keeps r²SCAN's own gap, which is about 1.3 eV on its k-mesh, though a mesh can miss the band edges.", "d is half of χ⁽²⁾, in Voigt's notation with x, y and z along a, b and c. Symmetry, and Kleinman's at low frequency, gives the entries that aren't listed, and all change sign in the inverted crystal.", "A powder's d is Kurtz and Perry's root mean square over orientations, which ignores phase matching. The largest d is a size, without its sign.", "The remaining notes are on the crystal's structure and ground state.", "The gap in r²SCAN is typically 20 to 30% too narrow, by our tests."], "caution": "Some of these results are doubtful; see the notes after them.", "values": {"powder_d_pm_per_V": 6.73, "largest_d_with_pump_and_harmonic_polarised_alike_pm_per_V": 10.1, "light_polarised_for_that_d": "at θ = 60° from z and φ = 90° from x", "d_pm_per_V": {"d32": 9.92, "d33": -8.84, "d31": -1.56}, "refractive_indices_for_light_polarised": {"along a": 2.695, "along b": 2.744, "along c": 2.672}, "miller_ratio_pm_per_V": 0.027}, "structure": {"cell": {"a": 13.417, "b": 5.831, "c": 5.927}, "sites": [["La", "4c", 0.0899, 0.25, 0], ["In", "4c", 0.3907, 0.25, 0.4379], ["O", "4a", 0, 0, 0.2483], ["Se", "4c", 0.2059, 0.25, 0.5009], ["Se", "4c", 0.4134, 0.25, 0.9843]], "relaxed_in": "r²SCAN", "starting_structure": "a guess, made by putting other elements into another crystal's structure, and relaxing or resizing it with learned potentials"}, "ground_state": {"method": "r²SCAN", "program": "dft", "energy_above_hull_meV_per_atom": 0, "magnetic_order": "none"}, "notes_on_the_results": {"notes": ["Miller's ratio is the powder's d over the cube of the mean linear susceptibility. The run bounds its own numerical error at 0.02 pm/V in an entry of d.", "A vibration at Γ is imaginary, at 41i cm⁻¹, so in r²SCAN the crystal would distort, unless zero-point motion or heat holds it. The values are for the structure as it stands."]}, "run_times": {"this_property": ["r²SCAN DFPT Raman tensors and χ⁽²⁾ with their ground state (10 atoms, 72 k-points, 192-point k-mesh for the density and further k-points of its own for the field's response): 8.6 min on 16 vCPUs (AMD EPYC)."]}}